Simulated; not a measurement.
{"formula": "Ba2VO4", "space_group": "P2_1/c", "property": "effective masses", "method": {"name": "r²SCAN+U without spin–orbit coupling or phonons, as the bare bands' conductivity masses, averaged over each edge's carriers at 300 K", "program": "The DFT code and BoltzTraP2 26.3.1"}, "notes": ["A carrier's mass is the harmonic mean over directions.", "The distance to the next band is the least at one k-point, among the states within 0.1 eV of the edge.", "The moments are held in their order, which a real crystal may have lost at 300 K. Another order, even of nearly the same energy, can halve or double a heavy mass.", "Values are capped at 50 mₑ. A heavier mass is only rough, and the interpolation's noise can make it far too light.", "These masses can depend strongly on the U, and with the same U two codes differed by a quarter in one of our tests. Real carriers in such a crystal may hop as small polarons, which are left out.", "Coordinates of k are in the reciprocal axes of the conventional cell.", "The remaining notes are on the crystal's structure and ground state.", "r²SCAN+U can choose the wrong magnetic order, or give one to a crystal that really has none.", "A U can give moments to a compound with one d electron that really has none, as it does the metal SrVO₃, and VO₂, whose ions really pair."], "caution": "Some of these results are doubtful; see the notes after them.", "values": {"electron_mass_mₑ": 9.8, "electron_masses_by_direction_mₑ": {"along b": 3.8, "along a": 30, "normal to the ab plane": "over 50"}, "electron_density_of_states_mass_mₑ": 11, "effective_density_of_conduction_states_at_300_K_per_cm3": 9e+20, "conduction_bottom_at": "zone-boundary point k = (0.5, 0, −0.5)", "distance_to_the_next_conduction_band_of_its_spin_eV": 0.0, "hole_mass_mₑ": 19, "hole_masses_by_direction_mₑ": {"along b": 13, "along a": 13, "normal to the ab plane": "over 50"}, "hole_density_of_states_mass_mₑ": 16, "effective_density_of_valence_states_at_300_K_per_cm3": 1.5e+21, "valence_top_at": "zone-boundary point k = (0.5, 0.5, −0.5)", "distance_to_the_next_valence_band_of_its_spin_eV": 0.0}, "structure": {"cell": {"a": 6.129, "b": 7.69, "c": 11.643, "beta": 117.85}, "sites": [["Ba", "4e", 0.0266, 0.0043, 0.3029], ["Ba", "4e", 0.3154, 0.6564, 0.575], ["V", "4e", 0.3401, 0.2193, 0.5816], ["O", "4e", 0.1421, 0.178, 0.1353], ["O", "4e", 0.2467, 0.1739, 0.9268], ["O", "4e", 0.2905, 0.5078, 0.0825], ["O", "4e", 0.3358, 0.7407, 0.3316]], "relaxed_in": "r²SCAN+U (U = 1 eV on V)", "starting_structure": "a guess, made by putting other elements into another crystal's structure, and relaxing or resizing it with learned potentials"}, "ground_state": {"method": "r²SCAN+U", "program": "dft", "energy_above_hull_meV_per_atom": 0, "magnetic_order": "antiferromagnetic", "kind_of_order_is_decided_in_this_method": false}, "notes_on_the_results": {"notes": ["Electrons, whose edge lies at the zone-boundary point k = (0.5, 0, −0.5): 3.75 mₑ along b, 30.1 along a and 190 normal to the ab plane, with a harmonic mean of 9.84. Their density-of-states mass, with all bands and valleys, is 10.9 mₑ. At the edge's own wavevector, the next band of its spin lies 0.05 eV higher. Among the states within 0.1 eV of the edge, that vertical distance falls to zero.", "Holes, whose edge lies at the zone-boundary point k = (0.5, 0.5, −0.5): 12.9 mₑ along b, 12.9 along a and 190 normal to the ab plane, with a harmonic mean of 18.7. Their density-of-states mass, with all bands and valleys, is 15.5 mₑ. Two bands of one spin meet at the edge.", "HSE06 puts the conduction bottom at Γ, so the electrons' masses may differ from these.", "The gap of these bands, 1.14 eV, is well under HSE06's, 2.71, but HSE06 can overstate the gaps of such compounds, so either may be the nearer.", "The remaining notes are on the crystal's structure and ground state.", "The crystal's relaxation began in space group Pna2_1 with 28 atoms in the primitive cell, and didn't keep that symmetry.", "The lowest calculated mixture of competing phases rests on the fitted energy of V, with which that metal's compounds are usually off by 0.1 eV for each of its atoms, and seldom by over 0.3. Alloys and other metal-rich compounds of V are left out in r²SCAN+U, and one of them might lower the mixture.", "The magnetic order is undecided, since the lowest states are too close to rank with confidence.", "The gap depends on the order: in r²SCAN+U and on the same k-points, another state, with a net moment of 1.0 μB per formula unit, has a gap that is 0.13 eV narrower."], "on_the_method": {"known_error": "We have no test on magnets or on bands as narrow as its electrons' and holes', whose masses depend strongly on the functional and the U, and whose real carriers often hop as small polarons."}}, "run_times": {"this_property": ["r²SCAN+U single point with band energies, 6 runs (28 atoms, 90 k-points, spin-polarised): from 66 s (bands at 1 k-point) to 5.0 min (bands at 272 k-points) on 16 vCPUs (AMD EPYC), summing to 19 min.", "BoltzTraP2, band interpolation and Boltzmann transport (28 atoms, 8 bands, 326 irreducible k-points): 4 s on 4 vCPUs (Intel Xeon).", "Together these used 5.0 vCPU-hours."]}}